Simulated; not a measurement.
{"formula": "RbTlCu2Br4", "space_group": "I222", "property": "refractive index and optical absorption", "method": {"name": "r²SCAN with spin–orbit coupling, by independent particles, with the shift that would give HSE06's gap without the coupling, and without excitons, local fields or phonons", "program": "dft", "known_error": "In our tests it missed 15 measured gaps of compounds of Tl, Pb or Bi by 0.4 eV on average, mostly too low, and eight refractive indices were 4% too high."}, "notes": ["Each transition is smeared by 0.1 eV, which limits how well an onset is placed.", "In our tests on five halides of Tl or Pb, HSE06's gap with the coupling was 0.4 to 1.0 eV narrower than the measured one.", "The remaining notes are on the crystal's structure and ground state.", "r²SCAN binds monovalent Cu in halides too weakly against divalent Cu and the metal, by 0.3 to 0.5 eV for each Cu atom in our tests against measurement. So it makes the real CuCl, CuBr and CuI unstable, and halides with less Cu too stable.", "r²SCAN+rVV10 puts Cu's and Ag's filled d levels too high, so such a compound's gap is typically 1 to 2 eV too narrow, and can close.", "With spin–orbit coupling a gap in r²SCAN+rVV10 is usually too narrow, so it needn't be nearer the real one than the gap without."], "values": {"refractive_index_at_long_wavelengths": 1.97, "electronic_permittivity": 3.89, "refractive_index_at_589_nm": 2.05, "refractive_index_at_589_nm_by_polarisation": {"along a": 2.06, "along b": 2.03, "along c": 2.05}, "birefringence_at_long_wavelengths": 0.033, "birefringence_at_589_nm": 0.028, "abbe_number": 17, "onset_of_direct_absorption_at_1_per_μm_eV": 3.69, "onset_above_band_gap_eV": 0.31, "onset_of_direct_absorption_at_10_per_μm_eV": 3.94, "direct_absorption_at_589_nm_per_μm": 0, "efficiency_of_an_ideal_solar_cell_0.5_μm_thick_by_direct_absorption_percent": 0.9}, "structure": {"cell": {"a": 7.773, "b": 7.942, "c": 7.817}, "sites": [["Rb", "2a", 0, 0, 0], ["Tl", "2c", 0, 0, 0.5], ["Cu", "4j", 0, 0.5, 0.1675], ["Br", "8k", 0.2019, 0.3031, 0.7768]], "relaxed_in": "r²SCAN+rVV10", "starting_structure": "a calculated one from the Alexandria database"}, "ground_state": {"method": "r²SCAN+rVV10", "program": "dft", "energy_above_hull_meV_per_atom": 50, "magnetic_order": "none"}, "notes_on_the_results": {"notes": ["Every transition is moved up by 1.11 eV, which without the coupling would make the least direct gap 4.01 eV, as in HSE06. The coupling narrows r²SCAN's least direct gap by 0.63 eV, to 2.27 eV, which the shift makes 3.38 eV. The band gap is taken as 3.38 eV too, since the change in r²SCAN's would leave the one in HSE06 at 3.39 eV, above that direct gap.", "Direct absorption that is under 1 per μm, but can still matter in a thick piece, begins at the least direct gap of 3.38 eV.", "Some polarisation reaches 1 per μm at 3.56 eV, and at 3.85 eV all of them do, a spread of 0.29 eV. By axis, it is first reached at 3.85 eV along a, 3.56 eV along b and 3.64 eV along c.", "Up to 10 eV, the mean ε₂, smoothed by 0.1 eV, has peaks of 2.8 at 4.6 eV and 4.4 at 6.9 eV.", "Without the coupling, by the same functional and shift, absorption would reach 1 per μm at 4.01 eV, which is 0.29 eV above its band gap of 3.72 eV; the index at 589 nm would be 2.03; the Abbe number would be 18.6; a film's efficiency would be 0.0%.", "HSE06's own gap with the coupling is 3.25 eV, where this spectrum takes 3.38."]}, "run_times": {"this_property": ["r²SCAN single point, 2 runs (8 atoms): 14 s (32 k-points) and 30 s (192 k-points) on 4 vCPUs (Intel Xeon).", "r²SCAN single point with band energies, 3 runs (8 atoms, 32 k-points): from 15 s (bands at 15 k-points) to 27 s (bands at 51 k-points) on 4 vCPUs (Intel Xeon), summing to 61 s.", "HSE06 single point with band energies (8 atoms, 32 k-points, bands at 3 k-points): 11 s on 16 vCPUs (AMD EPYC).", "r²SCAN+SOC single point with band energies (8 atoms, 32 k-points, with a search for the band edges over many further k-points): 12 s on 16 vCPUs (Intel Xeon).", "r²SCAN+SOC single point with independent-particle optics (8 atoms, 4×4×4 k-mesh, 16×16×16 k-mesh for the optics, 174 bands): 8.2 min on 16 vCPUs (Intel Xeon).", "r²SCAN single point with independent-particle optics (8 atoms, 4×4×4 k-mesh, 16×16×16 k-mesh for the optics, 87 bands): 72 s on 16 vCPUs (Intel Xeon).", "r²SCAN single point with independent-particle optics (8 atoms, 4×4×4 k-mesh, 87 bands, k·p interpolation between the k-points): 55 s on 4 vCPUs (Intel Xeon).", "Together these used 2.8 vCPU-hours."]}}